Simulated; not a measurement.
{"formula": "RhBi3", "space_group": "Pnma", "property": "electric field gradients and quadrupole couplings", "method": {"name": "r²SCAN+rVV10", "program": "dft", "known_error": "In our tests on 74 crystals, 83 quadrupole couplings of various elements lay typically 10% from the measured ones, and within 25% four times in five, though small ones can be far off."}, "notes": ["The gradients are for atoms at rest. Vzz is the tensor's principal value of largest size. A coupling is the size of eQVzz/h, for the isotope's tabulated quadrupole moment Q (Stone, IAEA, INDC(NDS)-0833, 2021, and for Bi arXiv:2503.19488). A site's number counts its element's sites in the structure's order. The gradients are calculated with harder PAW data than usual, which can change the gradients at elements other than Bi by about a tenth.", "Spin–orbit coupling is left out, which can move the gradients at and beside Bi. In our tests it moved some heavy elements' by next to nothing, and Bi's in Bi₂Se₃ by over half."], "caution": "Some of these results are doubtful; see the notes after them.", "values": {"sites": {"Rh": {"Vzz_1e21_V_per_m2": -2.46, "asymmetry": 0.21}, "Bi1": {"Vzz_1e21_V_per_m2": 45.0, "asymmetry": 0.01, "Vzz_axis": "at 77° to its shortest bond (to Rh)", "isotope": "209Bi", "quadrupole_coupling_size_MHz": 459, "highest_NQR_line_MHz": 76.5}, "Bi2": {"Vzz_1e21_V_per_m2": 38.2, "asymmetry": 0.28, "Vzz_axis": "at 77° to its shortest bond (to Rh)", "isotope": "209Bi", "quadrupole_coupling_size_MHz": 390, "highest_NQR_line_MHz": 64.6}, "Bi3": {"Vzz_1e21_V_per_m2": -25.1, "asymmetry": 0.11, "Vzz_axis": "at 15° to its shortest bond (to Rh)", "isotope": "209Bi", "quadrupole_coupling_size_MHz": 256, "highest_NQR_line_MHz": 42.6}}}, "structure": {"cell": {"a": 8.808, "b": 4.345, "c": 11.266}, "sites": [["Rh", "4c", 0.1045, 0.25, 0.0171], ["Bi", "4c", 0.3126, 0.25, 0.38], ["Bi", "4c", 0.398, 0.25, 0.6747], ["Bi", "4c", 0.4083, 0.25, 0.0829]], "relaxed_in": "r²SCAN+rVV10", "starting_structure": "a calculated one from the Materials Project"}, "ground_state": {"method": "r²SCAN+rVV10", "program": "dft", "energy_above_hull_meV_per_atom": 41, "magnetic_order": "none"}, "notes_on_the_results": {"notes": ["By Löwdin's projections, Bi1's p orbital along the axis of Vzz holds 0.91 electrons, and the two across it 1.06 each on average; Bi2's p orbital along the axis of Vzz holds 0.93 electrons, and the two across it 1.06 each on average; Bi3's p orbital along the axis of Vzz holds 1.10 electrons, and the two across it 1.01 each on average. These counts move charge from anions to cations, so they compare only between sites with like neighbours, and to about 0.03 electron. In our tests an imbalance of under 0.2 electron followed the gradient poorly.", "At Rh, a coarser mesh of k-points may change the gradient by up to a quarter, or by 0.04 × 10²¹ V/m² where it is small.", "The remaining notes are on the crystal's structure and ground state.", "Another structure of this formula, one built by analogy with a form of RhSb₃, in space group Im-3, lies 41 meV per atom below the crystal."]}, "run_times": {"this_property": ["r²SCAN+rVV10 single point with electric field gradients, 2 runs (16 atoms, 800 eV cutoff): 33 s (192 k-points) and 61 s (440 k-points) on 16 vCPUs (AMD EPYC).", "r²SCAN+rVV10 single point (16 atoms, 192 k-points): 16 s on 16 vCPUs (AMD EPYC).", "Together these used 29 vCPU-minutes."]}}